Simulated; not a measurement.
{"formula": "C9H12N4S2", "space_group": "Fdd2", "property": "relaxed structure and formation energy", "method": {"name": "r²SCAN+rVV10", "program": "dft", "known_error": "On molecular and organic crystals with hydrogen in our tests, none with a Hubbard U, it put 14 formation energies 0.1 eV per atom below their measured enthalpies, and made volumes 5% too small, on average. Its competing phases and elements may have used any of our builds. Put on one zero, their energies agreed within 0.13 meV per atom in nine of ten, but about one magnetic run in fifty ended in another state."}, "notes": ["The hull is built from a list of measured and predicted phases of these elements, in the same method. Most of those were relaxed by a learned potential and then loosely by DFT, which in a few left the potential's cell as it was.", "The formation energy leaves out zero-point energy, which matters with so much hydrogen.", "The cohesive energy is relative to free atoms, and not to free molecules.", "An organic compound can lie far above the hull and still keep, since its bonds change only over high barriers.", "The groups are judged by their atoms' distances, and leave out bonds to metals.", "A label such as C1 counts that element's sites, in the structure's order.", "The formation energy is relative to graphite, H₂ molecules, N₂ molecules and orthorhombic S₈.", "Our list of phases has no other structure of this formula, so none was compared.", "In a crystal of molecules, the gap in r²SCAN+rVV10 was typically 35 to 45% narrower than by G₀W₀ in our tests."], "structure": {"cell": {"a": 13.413, "b": 35.674, "c": 4.359}, "sites": [["C", "8a", 0, 0, 0], ["C", "16b", 0.016, 0.0539, 0.6355], ["C", "16b", 0.0663, 0.3055, 0.8571], ["C", "16b", 0.0895, 0.1024, 0.2913], ["C", "16b", 0.0908, 0.2775, 0.0527], ["H", "16b", -0.0057, 0.3149, 0.7782], ["H", "16b", 0.0199, 0.1003, 0.1636], ["H", "16b", 0.0535, 0.4848, 0.6427], ["H", "16b", 0.045, 0.2583, 0.1801], ["H", "16b", 0.092, 0.1289, 0.4168], ["H", "16b", 0.0974, 0.3511, 0.3843], ["N", "16b", 0.0563, 0.0265, 0.8176], ["N", "16b", 0.0957, 0.071, 0.5022], ["S", "16b", 0.1054, 0.4361, 0.0858]], "relaxed_in": "r²SCAN+rVV10", "before_relaxation": {"source": "a measured one from the Crystallography Open Database", "space_group": "Fdd2", "cell": {"a": 13.522, "b": 36.256, "c": 4.424}, "sites": [["C", "8a", 0, 0, 0], ["C", "16b", 0.0161, 0.0534, 0.6434], ["C", "16b", 0.0677, 0.3049, 0.8644], ["C", "16b", 0.0875, 0.102, 0.3101], ["C", "16b", 0.0916, 0.2774, 0.0517], ["H", "16b", 0.0027, 0.3123, 0.8095], ["H", "16b", 0.0276, 0.0998, 0.1871], ["H", "16b", 0.0462, 0.4862, 0.6318], ["H", "16b", 0.0467, 0.2617, 0.1549], ["H", "16b", 0.0847, 0.1249, 0.4274], ["H", "16b", 0.1044, 0.3525, 0.4277], ["N", "16b", 0.0559, 0.0261, 0.8175], ["N", "16b", 0.0945, 0.0707, 0.515], ["S", "16b", 0.1047, 0.4367, 0.0958]]}}, "values": {"formation_energy_eV_per_atom": -0.053, "energy_above_hull_meV_per_atom": 183, "cohesive_energy_eV_per_atom": 4.6, "band_gap_eV": 3.41, "gap_is_direct": false, "least_direct_gap_eV": 3.46, "density_g_per_cm3": 1.53, "volume_Å3_per_atom": 9.66, "magnetic_order": "none", "covalent_groups_of_non_metals_per_formula_unit": {"C9H12N4S2": 1}, "dimensions_of_bonding": 0, "is_polar": true, "nearest_neighbours_Å": {"C–H": 1.08, "C–N": 1.36, "C–S": 1.68}, "neighbours": {"C1": "2 H at 1.09 Å (111° apart) and 2 N at 1.45 Å (N–C–N 113°)", "C2": "2 N at 1.36 and 1.37 Å (105° apart) and 1 S at 1.68 Å", "C3 and C5": "1 H at 1.08 Å, 1 C at 1.35 Å and 1 N at 1.38 Å (C–C–N 107°)", "C4": "3 H at 1.09 Å and 1 N at 1.45 Å", "H1, H2, H3, H4, H5 and H6": "1 C at 1.08 to 1.09 Å", "N1 and N2": "3 C at 1.36 to 1.45 Å", "S": "1 C at 1.68 Å"}, "lowest_mixture_of_other_formulas": [{"formula": "(NH4)2S", "space_group": "Fm-3m", "share_of_atoms": 0.475, "formation_energy_eV_per_atom": -0.377, "structure_is_from": "OQMD"}, {"formula": "C", "share_of_atoms": 0.309}, {"formula": "C3H6N6", "space_group": "P2_1/c", "share_of_atoms": 0.123, "formation_energy_eV_per_atom": -0.23}, {"formula": "(NH4)2S5", "space_group": "P2_1/c", "share_of_atoms": 0.093, "formation_energy_eV_per_atom": -0.3, "structure_is_from": "the Materials Project"}], "energy_above_that_mixture_meV_per_atom": 183}, "measured": ["Measured at 150 K: a = 13.522 Å, b = 36.256 Å and c = 4.424 Å (Journal of Organic Chemistry, 2005; COD 4020555). The relaxed volume is 3.8% smaller. In the measured cell, the relaxed fractional coordinates put every atom but H within 0.06 Å of its measured place, and every H within 0.20 Å. A measured place of H is often rough, above all where it was found with X-rays, which hardly see H and put it too near the atom that it is bonded to."], "notes_on_the_results": {"notes": ["DFT reaches this structure both by itself and after a learned potential has taken the relaxation's first steps. No distortion of lower symmetry was looked for, except any that an order of spins or orbitals brings, so the crystal may be unstable against one.", "The strongest bonds, judged by their lengths, form separate C₉H₁₂N₄S₂ groups, and the shortest contact between those is H–H at 2.39 Å. Between atoms other than H it is C–C at 3.38 Å.", "No moments survive from a start with parallel spins.", "The band gap is indirect, from Γ to the zone-boundary point k = (1, 1, 0). The least direct gap lies at Γ. Here k is in the reciprocal axes of the conventional cell."]}, "run_times": {"relaxation_and_ground_state": ["The learned potential PET-MAD, first guess at the structure, which DFT may not use (54 atoms): 17 s on 4 vCPUs (Intel Xeon).", "r²SCAN+rVV10 single point, 2 runs (54 atoms, 20 k-points, spin-polarised): 13 s each on 16 vCPUs (AMD EPYC).", "r²SCAN+rVV10 relaxation, 4 runs (54 atoms): from 14 s (15 k-points, 4 steps) to 29 s (20 k-points, 12 steps) on 16 vCPUs (AMD EPYC), summing to 85 s.", "r²SCAN+rVV10 single point with band energies, 2 runs (54 atoms, 36 k-points): 11 s (bands at 8 k-points) and 19 s (bands at 32 k-points) on 16 vCPUs (AMD EPYC).", "Together these used 39 vCPU-minutes."]}}